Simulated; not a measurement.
{"formula": "AgSbS2", "space_group": "P2/c", "property": "Bader charges", "method": {"name": "r²SCAN, with Bader's analysis of the density", "program": "our DFT code", "known_error": "In our tests on over 100 crystals, our DFT code's and VASP's mean charges of an element differed by 0.01 e in the median, and by about 0.3 e at most, in perchlorates, where our DFT code's match a calculation with all the electrons."}, "notes": ["A Bader charge is not an oxidation state: in a salt it's usually smaller, and in an alloy it also counts how the atoms share the space.", "Our own script averages the atoms' charges, and gives any maximum of the density on a bond between two like atoms of a non-metal or metalloid to those atoms.", "The values leave out spin–orbit coupling.", "The remaining notes are on the crystal's structure and ground state.", "r²SCAN puts Cu's and Ag's filled d levels too high, so such a compound's gap is typically 0.6 to 1.1 eV too narrow, and can close."], "caution": "The crystal's structure or ground state is in some doubt; see the notes after the results.", "structure": {"cell": {"a": 5.667, "b": 5.777, "c": 12.194, "beta": 116.35}, "sites": [["Ag", "4g", 0.1257, 0.2238, 0.1271], ["Sb", "4g", 0.3909, 0.2622, 0.8772], ["S", "4g", 0.1754, 0.2365, 0.6244], ["S", "4g", 0.3606, 0.3137, 0.3703]], "relaxed_in": "r²SCAN", "starting_structure": "a calculated one from the Alexandria database"}, "values": {"mean_charges_e": {"Ag": 0.49, "Sb": 1.23, "S": -0.86}, "mean_basin_volumes_Å3": {"Ag": 19.8, "Sb": 21.7, "S": 24.0}}, "ground_state": {"method": "r²SCAN", "program": "our DFT code", "energy_above_hull_meV_per_atom": 32, "magnetic_order": "none"}, "notes_on_the_results": {"notes": ["The remaining notes are on the crystal's structure and ground state.", "The crystal lies 32 meV per atom above another structure of this formula, a measured one (COD 9002733) in space group C2/c."]}, "run_times": {"this_property": ["Our DFT code, r²SCAN single point with Bader charges (16 atoms, 120 k-points): 6 s on 16 vCPUs (AMD EPYC)."]}}